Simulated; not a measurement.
{"formula": "MgGaAlTe2Se2", "space_group": "P1", "property": "orbital make-up of the electronic states", "method": {"name": "r²SCAN+rVV10, with Löwdin's projections of the states", "program": "our DFT code", "known_error": "In our tests on 61 crystals, our DFT code and VASP agreed within 0.05 eV on a centre and 1 point on a share nine times in ten, but another choice of orbitals often changes a share by 10 to 60% of itself, and typically moves a centre by 0.1 eV, or by 0.3 for an early metal's d and 0.7 for a metal's p."}, "notes": ["Our DFT code projects the states on free atoms' orbitals, made orthogonal by Löwdin's method, and our own script averages over energy, so counts and shares are approximate.", "A shell's centre is the mean energy of the middle 80% of its filled states, over all its element's atoms, and its marks are the means around their 10% and 90% points. Its count includes its share of the bonds, so a formally empty shell has one too.", "Energies are from the valence-band top, and states are counted down to −17 eV. A shell may have gaps between its marks, so its centre is a mean and needn't be a level. Weight in a distant band can pull a mark far out, and the centre too.", "The shares of the highest filled and the lowest empty state are means over any states that are degenerate with them. Those within 0.3 eV can differ, since a flatter band nearby can outweigh that state.", "The rest of the states lies in shells that aren't named, such as most elements' outer s, or in no orbital, as between the atoms. Most metals' empty p shells aren't projected on, so their neighbours' counts and shares take in part of that weight.", "These states are calculated without spin–orbit coupling, which would split Se 4p and Te 5p.", "The remaining notes are on the crystal's structure and ground state.", "The gap in r²SCAN+rVV10 is typically 20 to 30% too narrow, by our tests."], "structure": {"cell": {"a": 5.929, "b": 5.993, "c": 6.935, "alpha": 114.31, "beta": 114.51, "gamma": 90.22}, "sites": [["Mg", "1a", 0, 0, 0], ["Ga", "1a", 0.5007, 0.4612, 0.0058], ["Al", "1a", 0.7255, 0.2263, 0.5034], ["Te", "1a", 0.1303, 0.5826, 0.7235], ["Te", "1a", 0.8858, 0.8428, 0.2822], ["Se", "1a", 0.3891, 0.3687, 0.2694], ["Se", "1a", 0.5996, 0.1052, 0.7407]], "relaxed_in": "r²SCAN+rVV10", "starting_structure": "a calculated one from the Open Quantum Materials Database"}, "values": {"filled_shells": {"Ga 4s": {"electrons_per_atom": 1.1, "centre_eV": -6.84, "lower_mark_eV": -12.4, "upper_mark_eV": -4.2}, "Ga 4p": {"electrons_per_atom": 1.8, "centre_eV": null, "lower_mark_eV": null, "upper_mark_eV": -1.3}, "Al 3p": {"electrons_per_atom": 1.8, "centre_eV": null, "lower_mark_eV": null, "upper_mark_eV": -1.4}, "Te 5s": {"electrons_per_atom": 1.7, "centre_eV": -10.47, "lower_mark_eV": -10.9, "upper_mark_eV": -6.5}, "Te 5p": {"electrons_per_atom": 4.5, "centre_eV": -1.8, "lower_mark_eV": -4.4, "upper_mark_eV": -0.3}, "Se 4p": {"electrons_per_atom": 4.7, "centre_eV": -2.43, "lower_mark_eV": -4.9, "upper_mark_eV": -0.8}}, "shares_within_0.3_eV_of_the_valence_band_top_percent": {"Te 5p": 70, "Se 4p": 20, "Ga 4p": 3, "Te 5s": 2, "Al 3p": 1, "the rest": 3}, "shares_within_0.3_eV_of_the_conduction_band_bottom_percent": {"Ga 4s": 33, "Te 5p": 23, "Se 4p": 16, "Al 3p": 6, "Ga 4p": 2, "Te 5s": 1, "the rest": 18}, "shares_of_the_highest_filled_state_percent": {"Te 5p": 76, "Se 4p": 16, "Ga 4p": 3, "Te 5s": 2, "the rest": 3}, "shares_of_the_lowest_empty_state_percent": {"Ga 4s": 37, "Te 5p": 25, "Se 4p": 17, "Al 3p": 5, "the rest": 16}}, "ground_state": {"method": "r²SCAN+rVV10", "program": "our DFT code", "energy_above_hull_meV_per_atom": 45, "magnetic_order": "none"}, "notes_on_the_results": {"notes": ["Part of Ga 4p lies far down, among the s bands, which pull its lower mark down to −12.1 eV, and can pull its centre too, which comes out at −4.80 eV, so neither is given as a value.", "Part of Al 3p lies far down, among the s bands, which pull its lower mark down to −12.3 eV, and can pull its centre too, which comes out at −5.00 eV, so neither is given as a value."]}, "run_times": {"this_property": ["Our DFT code, r²SCAN+rVV10 single point with density of states (7 atoms, 5×5×5 k-mesh, 1,210-point k-mesh for the density of states): 68 s on 16 vCPUs (AMD EPYC)."]}}